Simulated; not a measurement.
{"formula": "MnIrSe4", "space_group": "P2/m", "property": "magnetic ground state among collinear orders", "method": {"name": "r²SCAN+rVV10", "program": "dft", "known_error": "On metals of V to Ni other than oxides and halides in our tests, it told rightly whether a magnet has a net moment or is an antiferromagnet in 82 of 96, made strong magnets' net moments 14% too large on average, and gave moments to 13 of 22 that have no magnetic order. Its competing phases and elements may have used any of our builds. Put on one zero, their energies agreed within 0.13 meV per atom in nine of ten, but about one magnetic run in fifty ended in another state."}, "notes": ["The moments are spins alone, and a site's is that within a sphere whose radius is about 0.4 of its atom's shortest bond.", "A label such as Se1 counts that element's sites, in the structure's order.", "The values with spin–orbit coupling rest on a further run, with no atom moved and the spins started along c. All the others leave it out.", "Plain r²SCAN's moments in the antiferromagnetic metals that we tested were about right where the measured ones are large, but 1 to 2 μB too high where those are about 2 μB or less. Plain r²SCAN also gives moments, small or large, to many metals that have no magnetic order.", "Without a U, r²SCAN+rVV10 can turn an insulating sulfide or selenide with moments into a metal, as r²SCAN did GaV₄S₈ in our tests, though most such metals had no gap in HSE06 either."], "caution": "Some of these results are doubtful; see the notes after them.", "structure": {"cell": {"a": 5.295, "b": 3.674, "c": 6.221, "beta": 89.67}, "sites": [["Mn", "1a", 0, 0, 0], ["Ir", "1f", 0, 0.5, 0.5], ["Se", "2m", 0.2556, 0, 0.6574], ["Se", "2n", 0.2515, 0.5, 0.1617]], "relaxed_in": "r²SCAN+rVV10", "starting_structure": "a calculated one from the Alexandria database"}, "values": {"magnetic_order": "antiferromagnetic", "kind_of_order_is_decided_in_this_method": true, "net_moment_μB_per_formula_unit": 0.0, "site_moments_μB": {"Mn": [3.33, -3.33], "Se1": [0.07, -0.07], "Se2": [0.12, -0.12]}, "with_spin_orbit": {"sizes_of_spin_moments_μB": {"Mn": 3.34}}, "without_it_on_the_same_k_points": {"sizes_of_spin_moments_μB": {"Mn": 3.34}}, "list_of_orders": [{"order": "the ground state's order (spins opposed in none of the Mn–Mn pairs at 3.68 Å, none at 5.32 Å and all at 6.19 Å)", "energy_meV_per_magnetic_atom": -10.6}, {"order": "spins opposed in none of the Mn–Mn pairs at 3.68 Å, all at 5.32 Å and all at 6.19 Å", "energy_meV_per_magnetic_atom": -5.6}, {"order": "spins opposed in none of the Mn–Mn pairs at 3.68 Å, all at 5.32 Å and none at 6.19 Å", "energy_meV_per_magnetic_atom": -2.3}, {"order": "parallel spins", "energy_meV_per_magnetic_atom": 0}, {"order": "spins opposed in all of the Mn–Mn pairs at 3.68 Å, all at 5.32 Å and none at 6.19 Å", "energy_meV_per_magnetic_atom": 26}]}, "ground_state": {"method": "r²SCAN+rVV10", "program": "dft", "energy_above_hull_meV_per_atom": 55}, "notes_on_the_results": {"notes": ["By their coarse meshes of k-points, the list's energies can be several meV off.", "Spins are parallel out to 5.30 Å, and opposed in all of the Mn–Mn pairs at 6.22 Å and in none at 6.44 Å. The spins form alternating (001) layers, 6.2 Å apart.", "This is the lowest state found from nine collinear starts. The list's distances and energies, per Mn, are from rougher runs with fewer k-points, on the structure relaxed from parallel spins. With the two compared states relaxed and with the full k-points, this state lies 14.6 meV per Mn below parallel spins. The list leaves out further states, from +25 up."]}}